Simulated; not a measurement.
{"formula": "BaCaPdSi3", "space_group": "Fmmm", "property": "plasma frequency and Fermi velocity", "method": {"name": "r²SCAN", "program": "The DFT code and BoltzTraP2 26.3.1", "known_error": "In our tests on 28 metals, its plasma frequencies missed the measured ones by 13% in the median and were mostly too high, most of all in the magnets Fe and FeSn, at 1.7 and 2.6 times the measured."}, "notes": ["BoltzTraP2 interpolated the bands from 911 irreducible k-points. The sums over the Fermi surface are at 300 K, without spin–orbit coupling. The plasma frequency is Drude's, unscreened. All electrons are taken to have one mean free path λ, which isn't calculated. Correlations that make electrons heavier are left out."], "values": {"plasma_frequency_eV": 2.6, "rms_fermi_velocity_1e5_m_per_s": 3.72, "resistivity_times_mean_free_path_1e-16_ohm_m2": 31.1, "lowest_plasma_frequency_eV": 1.47, "highest_plasma_frequency_eV": 3.34, "resistivity_times_mean_free_path_along_best_axis_1e-16_ohm_m2": 19.7, "resistivity_times_mean_free_path_along_worst_axis_1e-16_ohm_m2": 64.8}, "structure": {"cell": {"a": 8.321, "b": 9.244, "c": 14.578}, "sites": [["Ba", "8f", 0.25, 0.25, 0.25], ["Ca", "8h", 0, 0.2468, 0], ["Pd", "8i", 0, 0, 0.1633], ["Si", "8i", 0, 0, 0.339], ["Si", "16n", 0.2488, 0, 0.4208]], "relaxed_in": "r²SCAN", "starting_structure": "a calculated one from the Open Quantum Materials Database"}, "ground_state": {"method": "r²SCAN", "program": "dft", "energy_above_hull_meV_per_atom": 50, "magnetic_order": "none"}, "notes_on_the_results": {"notes": ["The plasma frequency is 3.34 eV along a, 2.64 along c and 1.47 along b, with a root mean square of 2.60. On their own k-mesh, these sums have 0.44 states per eV and atom at the Fermi level.", "The resistivity times λ is 19.7 × 10⁻¹⁶ Ω m² along a, 32.8 along c and 64.8 along b, with a harmonic mean of 31.1."]}, "run_times": {"this_property": ["r²SCAN single point with band energies, 7 runs (12 atoms, 189 k-points): from 10 s (bands at 62 k-points) to 50 s (bands at 911 k-points) on 16 vCPUs, summing to 3.0 min.", "BoltzTraP2, band interpolation and Boltzmann transport, 4 runs (12 atoms, 5 bands): from 3 s (62 irreducible k-points) to 7 s (911 irreducible k-points) on 4 vCPUs (AMD EPYC), summing to 19 s.", "Together these used 49 vCPU-minutes."]}}